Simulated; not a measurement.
{"formula": "SrPt2InSn", "space_group": "P4/nmm", "property": "electric field gradients and quadrupole couplings", "method": {"name": "r²SCAN", "program": "dft", "known_error": "These runs use's own PAW data, which differ from the ground state's."}, "notes": ["The gradients are for atoms at rest. Vzz is the tensor's principal value of largest size. A coupling is the size of eQVzz/h, for the isotope's tabulated quadrupole moment Q (Stone, IAEA, INDC(NDS)-0833, 2021). A site's number counts its element's sites in the structure's order.", "Spin–orbit coupling is left out, which can move the gradients at and beside Pt, In and Sn. In our tests it moved some heavy elements' by next to nothing, and Bi's in Bi₂Se₃ by over half."], "caution": "Some of these results are doubtful; see the notes after them.", "structure": {"origin_choice": 2, "cell": {"a": 4.624, "c": 10.872}, "sites": [["Sr", "2c", 0.25, 0.25, 0.2418], ["Pt", "2a", 0.75, 0.25, 0], ["Pt", "2c", 0.25, 0.25, 0.6354], ["In", "2b", 0.75, 0.25, 0.5], ["Sn", "2c", 0.25, 0.25, 0.8773]], "relaxed_in": "r²SCAN", "starting_structure": "a guess, made by putting other elements into a known structure and scaling its cell"}, "values": {"sites": {"Sr": {"Vzz_1e21_V_per_m2": 1.57, "asymmetry": 0.0, "isotope": "87Sr", "quadrupole_coupling_size_MHz": 11.6, "highest_NQR_line_MHz": 1.94}, "Pt1": {"Vzz_1e21_V_per_m2": 7.16, "asymmetry": 0.0, "Vzz_axis": "along c"}, "Pt2": {"Vzz_1e21_V_per_m2": -5.84, "asymmetry": 0.0, "Vzz_axis": "along c (towards a neighbouring Sn)"}, "In": {"Vzz_1e21_V_per_m2": -1.92, "asymmetry": 0.0, "isotope": "115In", "quadrupole_coupling_size_MHz": 35.9, "highest_NQR_line_MHz": 5.98}, "Sn": {"Vzz_1e21_V_per_m2": -3.13, "asymmetry": 0.0}}}, "ground_state": {"method": "r²SCAN", "program": "dft", "energy_above_hull_meV_per_atom": 14, "magnetic_order": "none"}, "notes_on_the_results": {"notes": ["By Löwdin's projections in the DFT code, Pt1's d orbitals hold 9.13 electrons, and dxy + dx²−y² − (dxz + dyz)/2 − dz² is −0.03, with z along the axis of Vzz; Pt2's d orbitals hold 9.14 electrons, and dxy + dx²−y² − (dxz + dyz)/2 − dz² is +0.04, with z along the axis of Vzz. These counts move charge from anions to cations, so they compare only between sites with like neighbours, and to about 0.03 electron. A positive imbalance makes Vzz more positive, but uneven p orbitals, which aren't counted, often outweigh it.", "The gradient at Pt1 and Pt2 is what is left of large parts that cancel.", "At Sr, In and Sn, a coarser mesh of k-points may change the gradient by up to a quarter, or by 0.04 × 10²¹ V/m² where it is small.", "We haven't compared a gradient at Pt1 and Pt2 with measurement, so the known error doesn't cover it.", "The remaining notes are on the crystal's structure and ground state.", "The crystal lies 14 meV per atom above another structure of this formula, one from OQMD in space group P2_1/m."]}, "run_times": {"this_property": ["r²SCAN single point with electric field gradients (10 atoms, 1,620 k-points): 54 s on 4 vCPUs (Intel Xeon).", "r²SCAN single point with electric field gradients on a coarser k-mesh as a check (10 atoms, 784 k-points): 28 s on 4 vCPUs (Intel Xeon).", "r²SCAN single point (10 atoms, 384 k-points): 37 s on 4 vCPUs (Intel Xeon).", "Together these used 7.9 vCPU-minutes."]}}